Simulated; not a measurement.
{"material": "amorphous SiO₂/largely crystalline HfO₂ with an oxide layer of 75% Pm and 25% Pb", "family": "dipole layers between amorphous silica and largely crystalline hafnia", "design": {"dopant": "Pm", "codopant": "Pb", "share": 25}, "added_cations_1e14_per_cm2": {"Pb": 1.81, "Pm": 5.44}, "method": "Learned potentials made this structure. NEP89 quenched the two films, and PET-MAD relaxed them, and then, with every mass set to 25 u, melted the middle of the stack at 5000 K, held it at 3200 K for 4.5 ps, cooled it to 1400 K in 9 ps and then to 100 K, and relaxed it. r²SCAN in our DFT code at 500 eV (PAW, Γ point, dipole correction) then relaxed it for up to 12 steps, towards 0.12 eV/Å. Atoms tagged 0 stayed where the potentials put them, and those tagged 2 moved as one body. The undoped stacks' and crystalline oxides' values were calculated beforehand in our DFT code, with the same PAW files. A threshold shift is the vacuum step of a blank, which is the same stack with a layer of HfO₂, less this stack's. The learned potential is poor for open 4f shells, so it melted La in place of Pm, and only the DFT relaxation tells the two apart. There Pm is trivalent, with its 4f electrons held in the core, so their levels are left out of the gap.", "check_against_measurements": "This method missed its check: for six elements, differences between mean shifts were 0.32 V off, where 0.25 was allowed and predicting no change gives 0.44. That supports a large change's direction, and not its size. The other quantities are unchecked. No measured shift was compared for Pb. No measured shift was compared for Pm.", "limits": "There is no silicon channel, gate metal or fixed charge, and the layer was put at the interface by hand. The potentials have no explicit long-range electrostatics. PET-MAD's energies favour large dipoles more than r²SCAN's do, so it probably exaggerates differences between layers. The slab's free faces can set its gap. The melt's height is fixed by an assumed volume for each oxide, which the added thickness mostly repeats.", "note": "This is one small glass. Its step scatters from glass to glass by 0.6 to 1.2 V, depending on the layer, so only the mean of many is a prediction. A state's shares are as our DFT code divides it among the atoms, and another division would give other shares.", "caution": "Some of these results are doubtful; see the notes after them.", "zero_of_the_shifts": "The blank only adds HfO₂ to HfO₂, which should shift nothing, yet its vacuum step lies 0.26 ± 0.05 V from that of the stack with no layer, for an unknown cause. So the zero of these shifts is unsure by about that much, and those from the blank were mostly more negative than the measured ones.", "threshold_shift_of_all_cells_V": {"mean": -0.621, "standard_error": 0.069, "cells": 128, "mean_from_the_stack_with_no_layer": -0.356}, "r2SCAN": {"vacuum_step_hafnia_less_silica_eV": -1.159, "slab_gap_eV": 3.29, "highest_filled_state_shares": {"Si": 0.01, "O": 0.89, "Hf": 0.01, "Pm": 0.03, "Pb": 0.06}, "lowest_empty_state_shares": {"Si": 0.01, "O": 0.38, "Hf": 0.0, "Pm": 0.05, "Pb": 0.55}, "threshold_shift_V": -0.619, "largest_force_left_eV_per_angstrom": 0.071, "dopants": {"Pb": {"effective_coordination_number": 4.19, "oxygen_bond_angstrom": 2.422, "share_of_its_oxygens_on_Si": 0.44, "share_of_its_oxygens_on_Hf": 0.44}, "Pm": {"effective_coordination_number": 5.09, "oxygen_bond_angstrom": 2.354, "share_of_its_oxygens_on_Si": 0.4, "share_of_its_oxygens_on_Hf": 0.45}}, "Si_O_Si_bridges": 44, "oxygens_on_one_Si": 8, "O_O_bonds": 0}, "structure_from_the_learned_potentials": {"cell_angstrom": [10.5, 10.5, 30.0], "elements": "Si O O Si O O O O O O O O O O Si O O O O Si O Si O Si O O O Si O O Si O Si Si O O O O O Si O O Si Si Si Si Si O O O O O O Si Si O O O Si Si Si Si O O O O O O Si Si O O O O O Hf O O Hf Hf O O O Hf Hf O Hf O Hf O O Hf O O O O O O O O O O Hf Hf O Hf O Hf Hf Hf O O Hf O O O O O O O O Hf O O O O O O Hf O O Hf O Hf Hf O Hf O Hf Hf Hf O O O Pm Pm Pb Pb O O O O O O O Pm O Pm O Pm O Pm O", "tags": "0110000011001011011111110101001001100110111010111110011011000011000001101222211212122212221112222212212111211111211122111211212112221111222121221111111111111111111", "positions_angstrom": [[5.218, 5.362, 8.242], [9.423, 7.719, 11.969], [7.894, 3.905, 9.4], [4.324, 3.213, 6.353], [1.137, 1.319, 6.169], [6.629, 0.207, 6.371], [0.399, 10.289, 8.323], [4.559, 6.758, 7.683], [3.851, 2.939, 9.93], [3.09, 4.831, 11.546], [2.836, 3.386, 5.711], [2.194, 7.564, 6.899], [0.837, 8.518, 10.382], [7.838, 1.337, 8.489], [2.424, 2.352, 9.452], [10.119, 4.699, 10.4], [4.456, 1.588, 6.482], [8.901, 9.116, 9.799], [8.236, 6.546, 9.928], [10.463, 3.233, 11.076], [5.177, 5.209, 9.879], [3.968, 10.204, 9.495], [3.063, 8.186, 14.924], [6.363, 2.167, 12.37], [0.028, 6.51, 5.75], [10.226, 3.023, 12.651], [10.154, 7.907, 7.904], [4.342, 7.66, 14.15], [5.563, 3.87, 5.477], [4.366, 4.037, 7.776], [2.565, 5.666, 12.849], [4.326, 9.26, 6.53], [7.028, 4.199, 6.179], [8.943, 5.161, 9.342], [5.093, 8.734, 13.231], [3.38, 8.829, 8.895], [7.637, 2.713, 6.387], [2.746, 0.759, 9.445], [6.025, 0.57, 12.703], [1.472, 2.885, 6.448], [2.046, 4.811, 14.1], [6.956, 8.667, 11.416], [5.724, 9.596, 12.039], [0.607, 7.782, 6.581], [0.55, 8.069, 11.962], [0.201, 0.11, 6.702], [8.308, 7.962, 10.794], [5.298, 3.415, 12.04], [4.016, 6.333, 13.28], [7.201, 2.691, 13.641], [5.414, 6.98, 15.255], [1.792, 2.91, 8.039], [9.182, 0.542, 6.39], [4.381, 4.131, 10.867], [8.057, 2.322, 9.734], [9.522, 5.233, 7.8], [7.067, 1.938, 10.927], [1.49, 6.802, 12.347], [10.381, 8.952, 9.136], [7.81, 1.194, 6.887], [5.103, 0.162, 6.923], [3.623, 8.076, 7.47], [1.44, 2.731, 10.663], [9.558, 2.103, 10.283], [5.194, 0.178, 8.531], [0.514, 9.245, 5.866], [6.644, 5.122, 7.474], [0.252, 3.848, 5.974], [9.777, 5.136, 6.213], [5.661, 7.973, 16.569], [0.775, 9.282, 13.014], [8.309, 4.967, 5.491], [1.94, 2.246, 18.676], [5.468, 8.45, 22.698], [5.469, 5.731, 22.514], [1.971, 6.986, 24.096], [1.97, 5.732, 22.514], [0.224, 1.928, 20.513], [8.947, 5.921, 20.419], [5.466, 1.73, 24.087], [7.016, 7.12, 20.381], [3.716, 0.437, 24.452], [3.708, 9.858, 20.845], [7.217, 9.568, 22.984], [0.218, 4.323, 23.002], [1.965, 3.205, 22.705], [3.61, 8.658, 19.172], [7.214, 2.877, 24.521], [8.965, 1.73, 24.09], [8.967, 3.208, 22.709], [8.098, 5.115, 15.274], [3.681, 3.399, 18.984], [7.243, 9.866, 20.853], [7.217, 8.132, 24.518], [1.961, 0.482, 22.501], [8.972, 5.736, 22.52], [8.964, 0.483, 22.501], [1.97, 8.452, 22.698], [8.795, 4.766, 18.718], [0.215, 2.877, 24.523], [5.466, 0.479, 22.5], [3.702, 1.875, 20.524], [3.717, 4.32, 22.994], [1.935, 0.832, 20.333], [0.139, 4.597, 20.725], [5.518, 5.759, 20.465], [3.719, 8.134, 24.517], [1.963, 6.033, 20.428], [7.181, 3.213, 18.74], [0.211, 3.399, 18.904], [7.27, 4.588, 20.881], [3.708, 4.564, 20.808], [5.468, 6.984, 24.097], [2.899, 0.697, 16.095], [3.914, 7.09, 20.406], [5.859, 9.437, 16.0], [7.214, 0.436, 24.457], [3.721, 5.689, 24.469], [5.555, 4.592, 18.855], [9.033, 7.385, 18.956], [0.156, 8.232, 17.016], [3.718, 9.568, 22.98], [7.159, 1.853, 20.335], [1.955, 4.786, 18.874], [7.219, 5.689, 24.474], [3.665, 4.013, 16.973], [8.969, 8.455, 22.706], [0.225, 9.888, 20.797], [8.998, 0.825, 20.331], [5.468, 3.204, 22.702], [0.226, 5.689, 24.477], [1.964, 1.73, 24.088], [4.345, 7.681, 17.511], [5.425, 0.729, 20.344], [7.373, 8.676, 19.163], [0.242, 7.13, 20.646], [0.219, 9.57, 22.982], [0.213, 0.435, 24.457], [8.971, 6.987, 24.102], [0.243, 8.591, 19.104], [7.217, 4.322, 22.999], [1.986, 9.924, 18.83], [3.715, 2.878, 24.518], [0.222, 8.133, 24.516], [5.159, 1.038, 16.302], [1.376, 9.645, 15.518], [2.496, 6.042, 16.823], [9.803, 0.641, 12.849], [9.036, 2.195, 18.675], [0.155, 1.174, 14.848], [8.975, 9.911, 18.86], [5.494, 9.681, 18.918], [4.474, 2.631, 14.776], [4.58, 9.887, 10.94], [5.29, 1.994, 18.601], [9.158, 6.306, 16.825], [7.017, 2.933, 16.727], [2.189, 2.802, 15.414], [6.991, 7.535, 17.393], [5.763, 4.376, 15.059], [0.159, 3.926, 16.828], [9.042, 3.053, 15.202], [1.97, 7.412, 18.865]]}, "structure_after_r2SCAN": {"cell_angstrom": [10.5, 10.5, 30.0], "elements": "Si O O Si O O O O O O O O O O Si O O O O Si O Si O Si O O O Si O O Si O Si Si O O O O O Si O O Si Si Si Si Si O O O O O O Si Si O O O Si Si Si Si O O O O O O Si Si O O O O O Hf O O Hf Hf O O O Hf Hf O Hf O Hf O O Hf O O O O O O O O O O Hf Hf O Hf O Hf Hf Hf O O Hf O O O O O O O O Hf O O O O O O Hf O O Hf O Hf Hf O Hf O Hf Hf Hf O O O Pm Pm Pb Pb O O O O O O O Pm O Pm O Pm O Pm O", "tags": "0110000011001011011111110101001001100110111010111110011011000011000001101222211212122212221112222212212111211111211122111211212112221111222121221111111111111111111", "positions_angstrom": [[5.218, 5.362, 8.242], [9.429, 7.74, 11.954], [7.885, 3.922, 9.405], [4.324, 3.213, 6.353], [1.137, 1.319, 6.169], [6.629, 0.207, 6.371], [0.399, 10.289, 8.323], [4.559, 6.758, 7.683], [3.871, 2.87, 9.889], [3.023, 4.801, 11.314], [2.836, 3.386, 5.711], [2.194, 7.564, 6.899], [0.853, 8.486, 10.346], [7.838, 1.337, 8.489], [2.413, 2.331, 9.44], [10.146, 4.724, 10.346], [4.456, 1.588, 6.482], [8.912, 9.135, 9.792], [8.233, 6.563, 9.919], [10.457, 3.265, 11.031], [5.203, 5.204, 9.86], [3.949, 10.226, 9.465], [3.102, 8.038, 14.718], [6.348, 2.196, 12.333], [0.028, 6.51, 5.75], [10.205, 3.137, 12.605], [10.154, 7.907, 7.904], [4.366, 7.572, 13.882], [5.563, 3.87, 5.477], [4.366, 4.037, 7.776], [2.567, 5.6, 12.645], [4.326, 9.26, 6.53], [7.028, 4.199, 6.179], [8.934, 5.176, 9.332], [4.981, 8.719, 12.988], [3.38, 8.829, 8.895], [7.637, 2.713, 6.387], [2.698, 0.739, 9.391], [6.059, 0.588, 12.713], [1.472, 2.885, 6.448], [2.116, 4.696, 13.881], [6.965, 8.716, 11.368], [5.736, 9.662, 11.963], [0.607, 7.782, 6.581], [0.562, 8.041, 11.912], [0.201, 0.11, 6.702], [8.308, 7.985, 10.778], [5.309, 3.465, 11.97], [4.03, 6.257, 13.015], [7.32, 2.762, 13.474], [5.564, 6.954, 14.865], [1.792, 2.91, 8.039], [9.182, 0.542, 6.39], [4.385, 4.104, 10.783], [8.025, 2.333, 9.729], [9.522, 5.233, 7.8], [6.981, 1.916, 10.856], [1.448, 6.735, 12.271], [10.381, 8.952, 9.136], [7.81, 1.194, 6.887], [5.103, 0.162, 6.923], [3.623, 8.076, 7.47], [1.421, 2.687, 10.656], [9.524, 2.128, 10.295], [5.194, 0.178, 8.531], [0.514, 9.245, 5.866], [6.644, 5.122, 7.474], [0.252, 3.848, 5.974], [9.777, 5.136, 6.213], [5.905, 8.064, 16.061], [0.856, 9.256, 12.943], [8.309, 4.967, 5.491], [2.142, 2.443, 18.01], [5.648, 8.696, 22.082], [5.649, 5.977, 21.898], [2.151, 7.231, 23.479], [2.15, 5.978, 21.898], [0.447, 2.146, 19.915], [9.127, 6.16, 19.823], [5.646, 1.976, 23.471], [7.175, 7.371, 19.777], [3.896, 0.683, 23.836], [3.885, 10.097, 20.208], [7.397, 9.814, 22.368], [0.398, 4.569, 22.385], [2.145, 3.451, 22.089], [3.792, 8.862, 18.548], [7.394, 3.123, 23.905], [9.144, 1.976, 23.473], [9.147, 3.454, 22.092], [8.239, 5.272, 14.856], [3.883, 3.629, 18.425], [7.43, 10.101, 20.247], [7.396, 8.378, 23.901], [2.141, 0.728, 21.884], [9.151, 5.982, 21.904], [9.144, 0.729, 21.884], [2.149, 8.698, 22.081], [8.976, 5.029, 18.105], [0.395, 3.123, 23.907], [5.646, 0.725, 21.883], [3.86, 2.119, 19.937], [3.897, 4.566, 22.378], [2.131, 1.035, 19.696], [0.279, 4.822, 20.14], [5.682, 6.033, 19.842], [3.899, 8.38, 23.9], [2.175, 6.287, 19.829], [7.372, 3.467, 18.252], [0.414, 3.618, 18.363], [7.439, 4.82, 20.25], [3.923, 4.81, 20.211], [5.648, 7.23, 23.48], [3.29, 0.646, 15.766], [4.074, 7.349, 19.86], [6.063, 9.497, 15.416], [7.394, 0.681, 23.84], [3.901, 5.934, 23.852], [5.732, 4.837, 18.241], [9.209, 7.645, 18.425], [0.278, 8.403, 16.463], [3.898, 9.814, 22.364], [7.339, 2.083, 19.786], [2.138, 4.957, 18.359], [7.398, 5.935, 23.858], [3.84, 4.216, 16.409], [9.148, 8.701, 22.09], [0.398, 10.12, 20.194], [9.188, 1.055, 19.73], [5.648, 3.45, 22.086], [0.406, 5.935, 23.861], [2.144, 1.976, 23.472], [4.718, 7.796, 17.131], [5.596, 0.964, 19.739], [7.558, 8.932, 18.57], [0.438, 7.349, 20.072], [0.399, 9.816, 22.366], [0.393, 0.681, 23.841], [9.15, 7.233, 23.486], [0.43, 8.792, 18.541], [7.397, 4.568, 22.383], [2.134, 10.126, 18.193], [3.895, 3.124, 23.901], [0.402, 8.379, 23.9], [5.481, 1.084, 15.869], [1.647, 9.724, 15.212], [2.323, 5.946, 16.125], [9.918, 0.637, 12.814], [9.216, 2.451, 18.142], [0.5, 1.248, 14.616], [9.145, 10.167, 18.247], [5.7, 9.978, 18.28], [4.688, 2.612, 14.435], [4.585, 10.039, 10.907], [5.472, 2.227, 18.039], [9.257, 6.572, 16.321], [7.218, 3.08, 16.255], [2.482, 2.696, 15.179], [7.298, 7.708, 16.805], [5.934, 4.421, 14.831], [0.41, 4.119, 16.309], [9.242, 3.315, 14.804], [2.155, 7.634, 18.272]]}, "notes_on_the_results": {"known_limit": "Where our DFT code holds a lanthanide's 4f shell in the core, it uses pslibrary's PAW files with an added f projector. That projector was set by agreement with VASP, so a repeat in VASP isn't wholly independent. "}, "run_times": ["melt and quench of 2 cells with the learned potential PET-MAD, 64 runs (163 atoms): 2,333 to 4,987 s each on 4 vCPUs (AMD EPYC, Intel Xeon).", "r²SCAN relaxation in our DFT code, 128 runs (163 atoms): 156 to 1,598 s each on 16 vCPUs (AMD EPYC, Intel Xeon).", "HSE06 single point in our DFT code, 4 runs (163 atoms): 1,265 to 1,348 s each on 16 vCPUs (AMD EPYC, Intel Xeon)."]}